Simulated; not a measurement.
{"formula": "BaSn2Bi2", "space_group": "I4/mmm", "property": "relaxed structure and formation energy", "method": {"name": "r²SCAN+rVV10", "program": "dft"}, "notes": ["A learned potential took the relaxation's first steps, and DFT finished it. No distortion of lower symmetry was looked for, except any that an order of spins or orbitals brings, so the crystal may be unstable against one.", "The values with spin–orbit coupling rest on a further run, with no atom moved. All the others leave it out.", "The hull is built from a list of measured and predicted phases of these elements, in the same method. Most of those were relaxed by a learned potential and then loosely by DFT, which in a few left the potential's cell as it was.", "Without spin–orbit coupling, which lowers free atoms of Tl, Pb, Bi and Po, the cohesive energy is too high.", "The states at the Fermi level are averaged over about 0.1 eV.", "The formation energy is relative to bcc Ba, grey Sn and rhombohedral Bi.", "Our list of phases has no other structure of this formula, so none was compared."], "values": {"formation_energy_eV_per_atom": -0.395, "energy_above_hull_meV_per_atom": 95, "cohesive_energy_eV_per_atom": 3.25, "band_gap_eV": 0.0, "states_at_fermi_level_per_eV_per_atom": 0.52, "unenhanced_sommerfeld_coefficient_mJ_per_K2_per_mol_of_atoms": 1.23, "density_g_per_cm3": 7.55, "volume_Å3_per_atom": 34.85, "magnetic_order": "none", "formation_energy_with_spin_orbit_eV_per_atom": -0.401, "band_gap_with_spin_orbit_eV": 0.0, "states_at_fermi_level_with_spin_orbit_per_eV_per_atom": 0.44, "dimensions_of_bonding": 3, "is_polar": false, "nearest_neighbours_Å": {"Sn–Sn": 2.91, "Sn–Bi": 3.13, "Ba–Sn": 3.53}, "neighbours": {"Ba": "10 Sn (2 at 3.53 and 8 at 4.43 Å) and 8 Bi at 3.87 Å", "Sn": "1 Sn at 2.91 Å, 4 Bi at 3.13 Å and 5 Ba (1 at 3.53 and 4 at 4.43 Å)", "Bi": "4 Sn at 3.13 Å and 4 Ba at 3.87 Å"}, "lowest_mixture_of_other_formulas": [{"formula": "BaBi2", "space_group": "P2_1/m", "share_of_atoms": 0.6, "formation_energy_eV_per_atom": -0.817, "structure_is_by_analogy": true}, {"formula": "Sn", "share_of_atoms": 0.4}], "energy_above_that_mixture_meV_per_atom": 95}, "structure": {"cell": {"a": 5.912, "c": 9.973}, "sites": [["Ba", "2a", 0, 0, 0], ["Sn", "4e", 0, 0, 0.354], ["Bi", "4d", 0, 0.5, 0.25]], "relaxed_in": "r²SCAN+rVV10", "before_relaxation": {"source": "a calculated one from the Open Quantum Materials Database", "space_group": "I4/mmm", "cell": {"a": 5.864, "c": 10.456}, "sites": [["Ba", "2a", 0, 0, 0], ["Sn", "4e", 0, 0, 0.3576], ["Bi", "4d", 0, 0.5, 0.25]]}}, "notes_on_the_results": {"notes": ["No moments survive from a start with parallel spins."], "on_the_method": {"known_error": "On compounds with a large volume per atom in our tests, it missed measured formation enthalpies by 0.06 eV per atom and volumes by 1.7% on average. Its competing phases and elements may have used any of our builds. Put on one zero, their energies agreed within 0.13 meV per atom in nine of ten, but about one magnetic run in fifty ended in another state."}}, "run_times": {"relaxation_and_ground_state": ["The learned potential PET-MAD, first guess at the structure, which DFT may not use (5 atoms): 12 s on 4 vCPUs (AMD EPYC).", "r²SCAN+rVV10 single point, 4 runs (5 atoms): from 14 s (75 k-points, spin-polarised) to 25 s (200 k-points, spin-polarised, light settings) on 4 vCPUs (Intel Xeon), summing to 70 s.", "r²SCAN+rVV10 relaxation (5 atoms, 245 k-points, 6 steps): 11 s on 4 vCPUs (AMD EPYC).", "r²SCAN+rVV10 single point with band energies (5 atoms, 245 k-points, bands at 114 k-points): 23 s on 4 vCPUs (Intel Xeon).", "r²SCAN+rVV10 single point with density of states (5 atoms, 5×5×5 k-mesh, 10×10×10 k-mesh for the density of states): 8 s on 4 vCPUs (Intel Xeon).", "r²SCAN+rVV10+SOC single point with density of states (5 atoms, 5×5×5 k-mesh, 10×10×10 k-mesh for the density of states): 27 s on 16 vCPUs (Intel Xeon).", "Together these used 15 vCPU-minutes."]}}